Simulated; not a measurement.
{"formula": "LaCoAs2", "space_group": "Cmmm", "property": "magnetic ground state among collinear orders", "method": {"name": "r²SCAN", "program": "dft", "known_error": "On metals of V to Ni other than oxides and halides in our tests, it told rightly whether a magnet has a net moment or is an antiferromagnet in 82 of 96, made strong magnets' net moments 14% too large on average, and gave moments to 13 of 22 that have no magnetic order. Its competing phases and elements may have used any of our builds. Put on one zero, their energies agreed within 0.13 meV per atom in nine of ten, but about one magnetic run in fifty ended in another state."}, "notes": ["The moments are spins alone, and a site's is that within a sphere whose radius is about 0.4 of its atom's shortest bond.", "A label such as As1 counts that element's sites, in the structure's order.", "r²SCAN puts the magnetic metals Cr, Fe and Co too low in energy beside many of their compounds, so one that has been made can seem unstable, most of all where that element is among its competing phases.", "Plain r²SCAN's moments in the antiferromagnetic metals that we tested were about right where the measured ones are large, but 1 to 2 μB too high where those are about 2 μB or less. Plain r²SCAN also gives moments, small or large, to many metals that have no magnetic order."], "caution": "Some of these results are doubtful; see the notes after them.", "values": {"magnetic_order": "antiferromagnetic", "kind_of_order_is_decided_in_this_method": true, "net_moment_μB_per_formula_unit": 0.0, "site_moments_μB": {"Co": [1.25, -1.25], "As1": [0.04, -0.04]}, "list_of_orders": [{"order": "parallel spins (0.9 μB on Co)", "energy_meV_per_magnetic_atom": 0}, {"order": "spins opposed in none of the Co–Co pairs at 2.87 Å and all at 9.91 Å (0.9 μB on Co)", "energy_meV_per_magnetic_atom": 1.6}, {"order": "the ground state's order (spins opposed in 1/4 of the Co–Co pairs at 2.87 Å and none at 9.91 Å)", "energy_meV_per_magnetic_atom": 8.5}, {"order": "spins opposed in 1/4 of the Co–Co pairs at 2.87 Å and all at 9.91 Å", "energy_meV_per_magnetic_atom": 9.5}, {"order": "spins opposed in all of the Co–Co pairs at 2.87 Å and none at 9.91 Å (0.9 μB on Co)", "energy_meV_per_magnetic_atom": 158}]}, "structure": {"cell": {"a": 5.794, "b": 19.666, "c": 5.787}, "sites": [["La", "4i", 0, 0.1192, 0], ["La", "4j", 0, 0.3776, 0.5], ["Co", "8m", 0.25, 0.25, 0.2509], ["As", "4i", 0, 0.3114, 0], ["As", "4j", 0, 0.1915, 0.5], ["As", "8o", 0.2277, 0, 0.2757]], "relaxed_in": "r²SCAN", "starting_structure": "a calculated one from the Alexandria database"}, "ground_state": {"method": "r²SCAN", "program": "dft", "energy_above_hull_meV_per_atom": 105}, "notes_on_the_results": {"notes": ["By their coarse meshes of k-points, the list's energies can be several meV off.", "The crystal's relaxation began in space group I4/mmm with 8 atoms in the primitive cell, and didn't keep that symmetry.", "Spins are opposed in 1/4 of the Co–Co pairs at 2.90 Å and in all at 4.09 Å. The spins form (001) layers 2.9 Å apart, two up and two down. In the usual tetragonal axes of the undistorted crystal, they are (110) layers.", "This is the lowest state found from ten collinear starts. The list's distances and energies, per Co, are from rougher runs with fewer k-points, on the structure to which parallel spins first relaxed. With the two compared states relaxed and with the full k-points, this state lies 5.9 meV per Co below parallel spins. The list leaves out further states, from +51 up.", "This order ends lower than in the list, after a relaxation that strains the crystal by up to 1.0% and shifts atoms by up to 0.19 Å.", "Parallel spins gain 14.4 meV per Co by a distortion that changes the crystal's symmetry, to which an opposed order led, and the comparison allows for that."]}}